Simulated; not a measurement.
{"material": "amorphous SiO₂/largely crystalline HfO₂ with an oxide layer of 75% Po and 25% La", "family": "dipole layers between amorphous silica and largely crystalline hafnia", "design": {"dopant": "La", "codopant": "Po", "share": 75}, "added_cations_1e14_per_cm2": {"La": 1.81, "Po": 5.44}, "method": "Learned potentials made this structure. NEP89 quenched the two films, and PET-MAD relaxed them, and then, with every mass set to 25 u, melted the middle of the stack at 5000 K, held it at 3200 K for 4.5 ps, cooled it to 1400 K in 9 ps and then to 100 K, and relaxed it. r²SCAN at 500 eV (PAW, Γ point, dipole correction) then relaxed it for up to 12 steps, towards 0.12 eV/Å. Atoms tagged 0 stayed where the potentials put them, and those tagged 2 moved as one body. The undoped stacks' and crystalline oxides' values were calculated beforehand in the DFT code, with the same PAW files. A threshold shift is the vacuum step of a blank, which is the same stack with a layer of HfO₂, less this stack's.", "check_against_measurements": "This method missed its check: for six elements, differences between mean shifts were 0.32 V off, where 0.25 was allowed and predicting no change gives 0.44. That supports a large change's direction, and not its size. The other quantities are unchecked. No measured shift was compared for Po.", "limits": "There is no silicon channel, gate metal or fixed charge, and the layer was put at the interface by hand. The potentials have no explicit long-range electrostatics. PET-MAD's energies favour large dipoles more than r²SCAN's do, so it probably exaggerates differences between layers. The slab's free faces can set its gap. The melt's height is fixed by an assumed volume for each oxide, which the added thickness mostly repeats.", "note": "This is one small glass. Its step scatters from glass to glass by 0.6 to 1.2 V, depending on the layer, so only the mean of many is a prediction. A state's shares are as the DFT code divides it among the atoms, and another division would give other shares.", "zero_of_the_shifts": "The blank only adds HfO₂ to HfO₂, which should shift nothing, yet its vacuum step lies 0.26 ± 0.05 V from that of the stack with no layer, for an unknown cause. So the zero of these shifts is unsure by about that much, and those from the blank were mostly more negative than the measured ones.", "threshold_shift_of_all_cells_V": {"mean": -0.697, "standard_error": 0.066, "cells": 127, "mean_from_the_stack_with_no_layer": -0.438}, "r2SCAN": {"vacuum_step_hafnia_less_silica_eV": -0.77, "slab_gap_eV": 2.801, "highest_filled_state_shares": {"O": 0.94, "Si": 0.0, "Hf": 0.06, "Po": 0.0, "La": 0.0}, "lowest_empty_state_shares": {"O": 0.47, "Si": 0.02, "Hf": 0.02, "Po": 0.48, "La": 0.01}, "threshold_shift_V": -0.146, "largest_force_left_eV_per_angstrom": 0.832, "dopants": {"La": {"effective_coordination_number": 6.07, "oxygen_bond_angstrom": 2.468, "share_of_its_oxygens_on_Si": 0.25, "share_of_its_oxygens_on_Hf": 0.5}, "Po": {"effective_coordination_number": 3.96, "oxygen_bond_angstrom": 2.112, "share_of_its_oxygens_on_Si": 0.33, "share_of_its_oxygens_on_Hf": 0.54}}, "Si_O_Si_bridges": 45, "oxygens_on_one_Si": 7, "O_O_bonds": 0}, "structure_from_the_learned_potentials": {"cell_angstrom": [10.5, 10.5, 30.0], "elements": "O O O O O O O O O O Si O O Si O Si O Si Si Si O O Si O Si Si O O O O O O O O O Si Si Si Si O O O O Si Si Si Si O O O O O O Si O Si Si Si O Si Si O O O Si O O O O O O O O O Hf O O Hf O O O O Hf Hf O Hf Hf O O O O O O O Hf Hf Hf O O O Hf O O O O Hf O O O O O Hf Hf O O O O Hf O O O Hf Hf O O Hf Hf O O O Hf O Hf O O Hf Hf O Hf O Hf O O O O O O O Po O Po O Po La O Po O Po O O La O O O O O Po", "tags": "11111101011001100110110011000111111010000000110010101101010001010100000021221212222211112112111112211221111222121222221121212211222221111121221111111111111111111111111", "positions_angstrom": [[4.385, 4.082, 12.373], [2.649, 7.66, 17.841], [9.904, 10.202, 11.07], [1.595, 0.353, 9.717], [10.152, 4.534, 11.114], [1.616, 10.426, 18.936], [4.453, 9.65, 6.94], [3.392, 9.714, 12.174], [8.537, 1.467, 6.492], [8.548, 6.716, 11.057], [4.696, 5.664, 12.29], [7.376, 3.233, 5.179], [0.946, 4.693, 7.18], [3.268, 2.917, 12.405], [5.5, 0.328, 10.842], [6.876, 3.673, 9.102], [5.668, 2.308, 6.704], [4.627, 0.25, 12.238], [1.697, 1.876, 10.242], [7.638, 4.477, 6.22], [7.645, 4.54, 10.197], [6.986, 2.099, 9.564], [7.037, 1.801, 5.964], [3.736, 7.984, 8.999], [9.934, 0.745, 12.362], [0.051, 10.306, 9.619], [4.227, 7.091, 6.592], [0.634, 2.072, 6.772], [2.06, 8.692, 7.074], [4.591, 6.379, 16.08], [6.309, 5.97, 12.384], [4.197, 6.189, 10.827], [5.778, 10.239, 13.303], [0.442, 2.052, 11.279], [3.049, 2.436, 16.974], [10.15, 5.696, 7.204], [0.121, 3.548, 12.395], [1.544, 3.213, 7.51], [5.978, 0.838, 9.351], [6.539, 0.26, 5.587], [0.088, 8.867, 8.906], [5.784, 6.479, 8.569], [7.687, 3.846, 7.718], [4.573, 2.698, 7.83], [7.146, 7.228, 11.723], [4.931, 7.173, 9.772], [0.469, 8.68, 7.324], [9.09, 5.178, 6.079], [6.106, 7.918, 10.65], [5.279, 3.87, 8.744], [0.684, 0.229, 13.311], [10.352, 9.984, 6.548], [3.077, 2.292, 10.922], [7.362, 9.778, 13.514], [9.738, 0.863, 8.679], [3.425, 5.976, 15.023], [5.798, 6.813, 6.962], [9.053, 5.386, 10.245], [4.536, 1.378, 8.785], [9.944, 0.983, 7.078], [3.575, 8.362, 7.41], [7.533, 8.288, 12.876], [6.461, 5.6, 6.133], [0.364, 8.651, 15.288], [6.073, 9.755, 6.803], [8.418, 0.282, 12.871], [9.519, 5.755, 8.697], [6.605, 8.215, 6.651], [3.15, 3.108, 7.169], [6.627, 10.364, 8.219], [1.504, 2.949, 9.097], [10.481, 7.232, 6.807], [4.766, 1.374, 23.004], [7.854, 4.701, 16.014], [1.263, 8.095, 24.394], [1.261, 9.349, 22.81], [2.969, 0.1, 21.224], [6.512, 5.51, 23.293], [3.5, 10.306, 17.316], [1.266, 6.624, 23.006], [6.512, 4.136, 24.764], [8.259, 9.351, 22.811], [10.013, 5.512, 23.294], [4.765, 2.843, 24.395], [5.035, 7.721, 19.593], [3.199, 1.228, 18.777], [9.079, 3.917, 17.508], [9.912, 5.389, 21.18], [8.262, 6.626, 23.003], [0.051, 8.361, 17.891], [10.307, 5.71, 17.103], [1.266, 4.098, 22.814], [6.503, 5.214, 21.148], [6.59, 10.189, 21.106], [3.181, 6.63, 19.396], [1.239, 9.522, 20.693], [1.761, 9.267, 17.027], [3.015, 1.696, 24.821], [3.012, 4.137, 24.772], [2.926, 2.901, 20.05], [8.294, 4.065, 20.607], [10.008, 1.697, 24.821], [3.015, 6.947, 24.821], [8.25, 0.197, 19.109], [7.442, 9.892, 15.105], [10.028, 6.786, 19.092], [0.446, 3.134, 17.651], [6.512, 9.387, 24.769], [8.263, 1.379, 22.995], [4.763, 6.626, 23.002], [4.625, 5.145, 18.942], [10.01, 0.261, 23.294], [4.81, 4.112, 20.674], [6.512, 6.945, 24.82], [10.013, 6.947, 24.82], [4.769, 9.35, 22.809], [4.76, 4.098, 22.812], [3.012, 0.261, 23.294], [10.067, 3.037, 20.364], [0.836, 0.564, 16.415], [1.262, 1.374, 23.01], [4.584, 9.269, 20.75], [4.764, 8.095, 24.393], [5.833, 2.476, 15.303], [3.013, 9.388, 24.762], [8.263, 2.845, 24.39], [6.608, 1.326, 19.386], [7.864, 2.927, 18.747], [8.263, 4.103, 22.808], [6.518, 1.694, 24.818], [8.262, 8.096, 24.395], [10.011, 4.139, 24.765], [6.515, 0.258, 23.293], [3.136, 5.286, 21.199], [2.764, 8.118, 20.704], [1.196, 4.069, 20.645], [8.492, 9.388, 20.611], [8.194, 8.051, 19.016], [1.263, 2.847, 24.398], [1.287, 5.659, 19.374], [3.014, 5.509, 23.298], [10.008, 9.388, 24.766], [10.029, 0.079, 21.209], [5.262, 2.009, 17.978], [6.349, 2.678, 20.794], [8.346, 7.478, 16.273], [4.798, 0.296, 19.525], [9.623, 2.303, 12.994], [10.161, 6.676, 15.338], [1.922, 6.613, 15.044], [8.13, 3.425, 14.39], [2.904, 9.513, 15.056], [8.485, 9.369, 17.109], [6.268, 6.862, 17.794], [3.922, 6.408, 13.488], [1.138, 2.423, 15.905], [8.513, 5.354, 18.95], [4.789, 3.65, 16.587], [4.035, 1.601, 13.057], [10.231, 8.111, 20.616], [5.14, 0.117, 15.834], [9.214, 2.524, 15.83], [9.895, 4.505, 13.687], [3.331, 4.324, 15.134], [1.765, 3.503, 12.843], [6.424, 9.254, 17.379], [1.826, 8.987, 13.5]]}, "structure_after_r2SCAN": {"cell_angstrom": [10.5, 10.5, 30.0], "elements": "O O O O O O O O O O Si O O Si O Si O Si Si Si O O Si O Si Si O O O O O O O O O Si Si Si Si O O O O Si Si Si Si O O O O O O Si O Si Si Si O Si Si O O O Si O O O O O O O O O Hf O O Hf O O O O Hf Hf O Hf Hf O O O O O O O Hf Hf Hf O O O Hf O O O O Hf O O O O O Hf Hf O O O O Hf O O O Hf Hf O O Hf Hf O O O Hf O Hf O O Hf Hf O Hf O Hf O O O O O O O Po O Po O Po La O Po O Po O O La O O O O O Po", "tags": "11111101011001100110110011000111111010000000110010101101010001010100000021221212222211112112111112211221111222121222221121212211222221111121221111111111111111111111111", "positions_angstrom": [[4.444, 4.156, 12.33], [3.139, 8.148, 17.74], [10.096, 10.172, 11.115], [1.642, 0.371, 9.639], [10.164, 4.609, 11.158], [1.86, 10.751, 18.845], [4.453, 9.65, 6.94], [3.484, 9.821, 12.168], [8.537, 1.467, 6.492], [8.554, 6.768, 10.994], [4.756, 5.742, 12.268], [7.376, 3.233, 5.179], [0.946, 4.693, 7.18], [3.314, 3.0, 12.39], [5.56, 0.355, 10.844], [6.876, 3.673, 9.102], [5.668, 2.308, 6.704], [4.714, 0.347, 12.244], [1.707, 1.871, 10.232], [7.638, 4.477, 6.22], [7.659, 4.535, 10.2], [6.988, 2.102, 9.544], [7.037, 1.801, 5.964], [3.736, 7.984, 8.999], [10.07, 0.898, 12.292], [0.093, 10.31, 9.613], [4.227, 7.091, 6.592], [0.634, 2.072, 6.772], [2.06, 8.692, 7.074], [4.792, 6.409, 16.008], [6.36, 6.096, 12.378], [4.239, 6.227, 10.81], [5.909, 10.368, 13.282], [0.428, 2.029, 11.235], [3.093, 2.947, 17.25], [10.15, 5.696, 7.204], [0.142, 3.736, 12.511], [1.544, 3.213, 7.51], [5.978, 0.838, 9.351], [6.539, 0.26, 5.587], [0.088, 8.867, 8.906], [5.784, 6.479, 8.569], [7.687, 3.846, 7.718], [4.573, 2.698, 7.83], [7.187, 7.343, 11.676], [4.953, 7.212, 9.756], [0.469, 8.68, 7.324], [9.09, 5.178, 6.079], [6.122, 7.993, 10.605], [5.279, 3.87, 8.744], [0.784, 0.372, 13.311], [10.352, 9.984, 6.548], [3.069, 2.316, 10.942], [7.531, 9.959, 13.383], [9.738, 0.863, 8.679], [3.577, 6.043, 14.995], [5.798, 6.813, 6.962], [9.051, 5.406, 10.243], [4.536, 1.378, 8.785], [9.944, 0.983, 7.078], [3.575, 8.362, 7.41], [7.643, 8.448, 12.76], [6.461, 5.6, 6.133], [0.61, 8.843, 15.28], [6.073, 9.755, 6.803], [8.462, 0.511, 12.62], [9.519, 5.755, 8.697], [6.605, 8.215, 6.651], [3.15, 3.108, 7.169], [6.627, 10.364, 8.219], [1.504, 2.949, 9.097], [10.481, 7.232, 6.807], [5.056, 1.843, 22.881], [7.913, 4.904, 16.009], [1.554, 8.564, 24.271], [1.551, 9.818, 22.688], [3.31, 0.555, 21.001], [6.803, 5.98, 23.171], [3.636, 10.97, 17.125], [1.556, 7.093, 22.883], [6.802, 4.605, 24.641], [8.55, 9.82, 22.688], [10.304, 5.982, 23.171], [5.056, 3.313, 24.273], [5.382, 7.972, 19.618], [3.499, 1.539, 18.927], [9.222, 4.181, 17.479], [10.142, 5.905, 21.01], [8.553, 7.096, 22.881], [0.38, 8.596, 17.84], [10.526, 5.857, 17.058], [1.557, 4.567, 22.691], [6.751, 5.625, 21.006], [6.88, 10.67, 21.03], [3.486, 7.0, 19.282], [1.51, 9.888, 20.598], [2.007, 9.629, 16.969], [3.306, 2.165, 24.698], [3.303, 4.606, 24.649], [3.134, 3.271, 20.123], [8.551, 4.444, 20.579], [10.299, 2.166, 24.698], [3.306, 7.417, 24.699], [8.409, 0.509, 18.94], [7.78, 10.092, 14.95], [10.274, 7.057, 19.097], [0.501, 3.287, 17.782], [6.803, 9.857, 24.646], [8.554, 1.848, 22.872], [5.054, 7.095, 22.879], [4.87, 5.472, 18.794], [10.301, 0.73, 23.172], [5.103, 4.438, 20.571], [6.802, 7.414, 24.698], [10.304, 7.416, 24.697], [5.06, 9.819, 22.686], [5.051, 4.568, 22.69], [3.303, 0.731, 23.171], [10.34, 3.464, 20.481], [0.961, 0.825, 16.327], [1.553, 1.843, 22.888], [4.887, 9.572, 20.647], [5.055, 8.564, 24.271], [6.051, 2.507, 15.654], [3.304, 9.857, 24.64], [8.554, 3.314, 24.267], [6.834, 1.702, 19.493], [8.106, 3.248, 18.824], [8.554, 4.572, 22.685], [6.808, 2.163, 24.696], [8.553, 8.565, 24.272], [10.302, 4.608, 24.642], [6.806, 0.728, 23.17], [3.455, 5.696, 21.075], [3.058, 8.51, 20.59], [1.513, 4.457, 20.566], [8.789, 9.804, 20.506], [8.483, 8.38, 18.948], [1.554, 3.316, 24.275], [1.61, 6.05, 19.249], [3.305, 5.978, 23.176], [10.299, 9.858, 24.643], [10.308, 0.497, 21.061], [5.28, 2.797, 18.562], [6.681, 3.04, 20.94], [8.639, 7.674, 16.248], [5.172, 0.383, 19.222], [9.759, 2.431, 13.078], [10.416, 6.878, 15.331], [2.086, 6.662, 15.128], [8.175, 3.532, 14.48], [3.096, 9.686, 14.985], [8.742, 9.576, 17.032], [6.623, 7.065, 17.805], [3.975, 6.504, 13.444], [1.353, 2.708, 16.089], [8.695, 5.69, 18.855], [4.917, 3.944, 16.685], [4.139, 1.717, 13.051], [10.501, 8.527, 20.522], [5.366, 0.158, 15.735], [9.307, 2.699, 15.896], [9.949, 4.67, 13.763], [3.531, 4.382, 15.064], [1.806, 3.606, 12.816], [6.682, 9.355, 17.183], [1.943, 9.173, 13.482]]}, "run_times": ["melt and quench of 2 cells with the learned potential PET-MAD, 64 runs (167 atoms): 2,121 to 5,614 s each on 4 vCPUs (AMD EPYC, Intel Xeon).", "r²SCAN relaxation, 128 runs (167 atoms): 525 to 2,650 s each on 16 vCPUs (AMD EPYC, Intel Xeon).", "HSE06 single point, 4 runs (167 atoms): 605 to 1,013 s each on 16 vCPUs (AMD EPYC)."]}